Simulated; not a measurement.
{"formula": "Na2GaCrF8", "space_group": "Cmmm", "property": "magnetic ground state among collinear orders", "method": {"name": "r²SCAN+U (U = 1 eV on Cr)", "program": "dft", "known_error": "On oxides and halides with a U in our tests, it told rightly whether a magnet has a net moment or is an antiferromagnet in 158 of 184, missed measured ordered moments by 0.3 μB on average, and gave an order to 10 of 11 that really have none. Its competing phases and elements may have used any of our builds. Put on one zero, their energies agreed within 0.13 meV per atom in nine of ten, but about one magnetic run in fifty ended in another state."}, "notes": ["The moments are spins alone, and a site's is that within a sphere whose radius is about 0.4 of its atom's shortest bond.", "In our tests on five chlorides and bromides, the gap in r²SCAN with a U was up to 1.5 eV too narrow. We have tested no fluoride, whose gap may be several eV too narrow."], "caution": "Some of these results are doubtful; see the notes after them.", "values": {"magnetic_order": "ferromagnetic", "kind_of_order_is_decided_in_this_method": false, "net_moment_μB_per_formula_unit": 3.0, "magnetisation_T": 0.23, "site_moments_μB": {"Cr": 2.37}, "list_of_orders": [{"order": "spins opposed in none of the Cr–Cr pairs at 4.95 Å and all at 6.12 Å", "energy_meV_per_magnetic_atom": -0.1}, {"order": "spins opposed in half of the Cr–Cr pairs at 4.95 Å and all at 6.12 Å", "energy_meV_per_magnetic_atom": -0.1}, {"order": "parallel spins", "energy_meV_per_magnetic_atom": 0}, {"order": "spins opposed in all of the Cr–Cr pairs at 4.95 Å and all at 6.12 Å", "energy_meV_per_magnetic_atom": 0.0}]}, "structure": {"cell": {"a": 6.852, "b": 7.132, "c": 6.123}, "sites": [["Na", "4k", 0, 0, 0.2495], ["Ga", "2b", 0.5, 0, 0], ["Cr", "2c", 0.5, 0, 0.5], ["F", "4g", 0.2348, 0, 0], ["F", "4h", 0.2279, 0, 0.5], ["F", "8n", 0, 0.3267, 0.2503]], "relaxed_in": "r²SCAN+U (U = 1 eV on Cr)", "starting_structure": "a calculated one from the Alexandria database"}, "ground_state": {"method": "r²SCAN+U", "program": "dft", "energy_above_hull_meV_per_atom": 34}, "notes_on_the_results": {"notes": ["By their coarse meshes of k-points, the list's energies can be several meV off.", "The lowest orders that were compared lie within 1 meV per magnetic atom of each other, so in this method the crystal would order only below about 10 K, if at all, unless other pairs of spins couple more strongly.", "The magnetic order is undecided, since the lowest states are too close to rank with confidence. One of them has opposed spins and no net moment, and the values are for another.", "No state is clearly lower than this one, of those found from seven collinear starts. The list's distances and energies, per Cr, are from rougher runs with fewer k-points, on the structure relaxed from parallel spins. With the full k-points, and relaxed only where that promised a gain, the best other state lies 0.1 meV per Cr lower. That is so slight that parallel spins are shown by convention. The gap depends on the order: in r²SCAN+U and on the same k-points, another state, with opposed spins and no net moment, has a gap that is 0.11 eV wider. The list leaves out further states, from 0.0 up."]}}